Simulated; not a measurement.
{"formula": "AgAsOF4", "space_group": "P2_1/c", "property": "spin–orbit splittings at the band edges", "method": {"name": "r²SCAN with spin–orbit coupling", "program": "dft", "known_error": "In our tests on 11 semiconductors with no atom heavier than tellurium, r²SCAN's split-off energies were typically 5% under the measured ones (in Carrier and Wei, arXiv:cond-mat/0403409), while its gaps are usually too narrow, and its spin splittings have had only one test against measurement (Sakano et al., arXiv:1205.3005)."}, "notes": ["The bands, and so the gap, were made self-consistent with spin–orbit coupling, with no atom moved.", "The crystal has an inversion, which with time reversal keeps every level twofold, so no band's spins are split.", "The remaining notes are on the crystal's structure and ground state.", "r²SCAN puts Cu's and Ag's filled d levels too high, so such a compound's gap is typically 1 to 2 eV too narrow, and can close."], "values": {"r²SCAN_gap_without_the_coupling_eV": 2.19, "r²SCAN_gap_with_the_coupling_eV": 2.13, "valence_top_at": "Γ", "conduction_bottom_at": "Γ", "valence_spin_splitting_meV": 0, "valence_spin_splitting_coefficient_α_eV_Å": 0, "conduction_spin_splitting_meV": 0, "conduction_spin_splitting_coefficient_α_eV_Å": 0}, "structure": {"cell": {"a": 4.94, "b": 6.073, "c": 12.44, "beta": 102.05}, "sites": [["Ag", "4e", 0.121, 0.1441, 0.1387], ["As", "4e", 0.4553, 0.1316, 0.4097], ["O", "4e", 0.3458, 0.1105, 0.5393], ["F", "4e", 0.1716, 0.5262, 0.837], ["F", "4e", 0.2499, 0.1363, 0.8694], ["F", "4e", 0.2693, 0.6861, 0.5356], ["F", "4e", 0.423, 0.6345, 0.2121]], "relaxed_in": "r²SCAN", "starting_structure": "a guess, made by putting other elements into another crystal's structure, and relaxing or resizing it with learned potentials"}, "ground_state": {"method": "r²SCAN", "program": "dft", "energy_above_hull_meV_per_atom": 0, "magnetic_order": "none"}, "notes_on_the_results": {"notes": ["Without the coupling, neither edge is a threefold level that lies clear of the other bands, so no split-off energy is given."]}, "run_times": {"this_property": ["r²SCAN+SOC single point with band energies (28 atoms, 30 k-points, with a search for the band edges over many further k-points): 27 s on 16 vCPUs (AMD EPYC)."]}}